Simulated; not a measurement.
{"formula": "AgCu2SbTe4", "space_group": "I-42m", "property": "orbital make-up of the electronic states", "method": {"name": "r²SCAN+rVV10, with Löwdin's projections of the states", "program": "our DFT code", "known_error": "In our tests on 61 crystals, our DFT code and VASP agreed within 0.05 eV on a centre and 1 point on a share nine times in ten, but another choice of orbitals often changes a share by 10 to 60% of itself, and typically moves a centre by 0.1 eV, or by 0.3 for an early metal's d and 0.7 for a metal's p."}, "notes": ["Our DFT code projects the states on free atoms' orbitals, made orthogonal by Löwdin's method, and our own script averages over energy, so counts and shares are approximate.", "A shell's centre is the mean energy of the middle 80% of its filled states, over all its element's atoms, and its marks are the means around their 10% and 90% points. Its count includes its share of the bonds, so a formally empty shell has one too.", "Energies are from the Fermi level, and states are counted down to −12 eV, or −17 for Sb 5s, Sb 5p, Te 5s and Te 5p. A shell may have gaps between its marks, so its centre is a mean and needn't be a level. Weight in a distant band can pull a mark far out, and the centre too.", "Densities of states are of both spins, and are converged to about 5%, except beside narrow peaks and in dips. Those at the Fermi level are averaged over about 0.1 eV, so beside a steep edge they take in its tail.", "The rest of the states lies in shells that aren't named, such as most elements' outer s, or in no orbital, as between the atoms. Most metals' empty p shells aren't projected on, so their neighbours' counts and shares take in part of that weight.", "These states are calculated without spin–orbit coupling, which would split Sb 5p and Te 5p.", "The remaining notes are on the crystal's structure and ground state.", "r²SCAN+rVV10 puts Cu's and Ag's filled d levels too high, so such a compound's gap is typically 0.6 to 1.1 eV too narrow, and can close."], "values": {"filled_shells": {"Ag 4d": {"electrons_per_atom": 9.9, "centre_eV": -4.37, "lower_mark_eV": -5.2, "upper_mark_eV": -2.7}, "Cu 3d": {"electrons_per_atom": 9.8, "centre_eV": -2.65, "lower_mark_eV": -3.8, "upper_mark_eV": -1.5}, "Sb 5s": {"electrons_per_atom": 1.7, "centre_eV": -10.48, "lower_mark_eV": -13.1, "upper_mark_eV": -6.1}, "Sb 5p": {"electrons_per_atom": 2.9, "centre_eV": null, "lower_mark_eV": null, "upper_mark_eV": -1.7}, "Te 5s": {"electrons_per_atom": 1.8, "centre_eV": -11.75, "lower_mark_eV": -12.9, "upper_mark_eV": -7.0}, "Te 5p": {"electrons_per_atom": 4.5, "centre_eV": -3.3, "lower_mark_eV": -5.5, "upper_mark_eV": -0.8}}, "states_at_the_fermi_level_per_eV_per_atom": 0.12, "mean_states_per_eV_per_atom_in_ranges_from_the_fermi_level": {"−1.5 to 0 eV": 0.56, "−0.3 to 0 eV": 0.2, "0 to 0.3 eV": 0.16, "0 to 1.5 eV": 0.18}, "shares_at_the_fermi_level_percent": {"Te 5p": 67, "Cu 3d": 17, "Sb 5s": 6, "Ag 4d": 4, "Sb 5p": 2, "Te 5s": 2, "the rest": 4}, "states_at_the_fermi_level_per_eV_per_atom_of_its_element": {"Ag 4d": 0.036, "Cu 3d": 0.082, "Sb 5s": 0.055, "Sb 5p": 0.021, "Te 5s": 0.004, "Te 5p": 0.16}}, "structure": {"cell": {"a": 6.182, "c": 12.149}, "sites": [["Ag", "2a", 0, 0, 0], ["Cu", "4d", 0, 0.5, 0.25], ["Sb", "2b", 0, 0, 0.5], ["Te", "8i", 0.2465, 0.2465, 0.1418]], "relaxed_in": "r²SCAN+rVV10", "starting_structure": "a calculated one from the Alexandria database"}, "ground_state": {"method": "r²SCAN+rVV10", "program": "our DFT code", "energy_above_hull_meV_per_atom": 43, "magnetic_order": "none"}, "notes_on_the_results": {"notes": ["Part of Sb 5p lies far down, among the s bands, which pull its lower mark down to −10.3 eV, and can pull its centre too, which comes out at −4.58 eV, so neither is given as a value.", "Within 1.5 eV of the Fermi level the density of states, per eV and atom and averaged over about 0.1 eV, is highest (0.97) at the lower end of that range. Unaveraged, it is under 0.002, as in a gap or a very light band, from about +0.69 to +1.34 eV."]}, "run_times": {"this_property": ["Our DFT code, r²SCAN+rVV10 single point with density of states (8 atoms, 7×7×7 k-mesh, 12×12×12 k-mesh for the density of states): 30 s on 16 vCPUs (AMD EPYC)."]}}